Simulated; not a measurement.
{"formula": "TiNbPdZn", "space_group": "P4mm", "property": "magnetic ground state among collinear orders", "method": {"name": "r²SCAN", "program": "dft", "known_error": "On metals with no moment on V to Ni or in an f shell in our tests, it told rightly whether a magnet has a net moment or is an antiferromagnet in 4 of 7, gave moments to 7 of 18 that have no magnetic order, and made weak magnets' moments several times too large. Its competing phases and elements may have used any of our builds. Put on one zero, their energies agreed within 0.13 meV per atom in nine of ten, but about one magnetic run in fifty ended in another state."}, "notes": ["The moments are spins alone, and a site's is that within a sphere whose radius is about 0.4 of its atom's shortest bond.", "The polarisation is averaged over about 0.1 eV."], "caution": "Some of these results are doubtful; see the notes after them.", "structure": {"cell": {"a": 2.821, "c": 7.947}, "sites": [["Ti", "1a", 0, 0, 0], ["Nb", "1b", 0.5, 0.5, 0.2797], ["Pd", "1b", 0.5, 0.5, 0.7602], ["Zn", "1a", 0, 0, 0.5404]], "relaxed_in": "r²SCAN", "starting_structure": "a calculated one from the Alexandria database"}, "values": {"magnetic_order": "ferromagnetic", "kind_of_order_is_decided_in_this_method": false, "net_moment_μB_per_formula_unit": 0.53, "magnetisation_T": 0.098, "site_moments_μB": {"Ti": 0.46}, "spin_polarisation_at_fermi_level_percent": 29, "list_of_orders": [{"order": "parallel spins", "energy_meV_per_magnetic_atom": 0}, {"order": "spins opposed in none of the Ti–Ti pairs at 2.82 Å and all at 7.94 Å", "energy_meV_per_magnetic_atom": 1.2}, {"order": "spins opposed in 1/4 of the Ti–Ti pairs at 2.82 Å and none at 7.94 Å (0.3 μB on Ti)", "energy_meV_per_magnetic_atom": 2.1}, {"order": "spins opposed in half of the Ti–Ti pairs at 2.82 Å and none at 7.94 Å (0.3 μB on Ti)", "energy_meV_per_magnetic_atom": 2.5}]}, "ground_state": {"method": "r²SCAN", "program": "dft", "energy_above_hull_meV_per_atom": 81}, "notes_on_the_results": {"notes": ["By their coarse meshes of k-points, the list's energies can be several meV off.", "The magnetic order is undecided, since the lowest states are too close to rank with confidence. One of them has opposed spins and no net moment, and the values are for another. DFT often gives a metal weak moments that the real one lacks, so this one's may not be real.", "This is the lowest state found from ten collinear starts. The list's distances and energies, per Ti, are from rougher runs with fewer k-points, on the structure relaxed from parallel spins. An order that turns over less often, as with two layers up and two down, or unevenly, as with one spin in four, lies closer to parallel spins, at +0.5 meV per Ti with the full k-points, but isn't counted as the best other state. The list leaves out further states, from +3.1 up."]}}